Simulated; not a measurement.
{"formula": "Ti8GaGe2", "space_group": "C2/m", "property": "relaxed structure and formation energy", "method": {"name": "r²SCAN", "program": "dft", "known_error": "On alloys and other crystals with few anions or none in our tests, it missed measured formation enthalpies by 0.05 eV per atom and volumes by 1.5% on average. Its competing phases and elements may have used any of our builds. Put on one zero, their energies agreed within 0.13 meV per atom in nine of ten, but about one magnetic run in fifty ended in another state."}, "notes": ["A learned potential took the relaxation's first steps, and DFT finished it. No distortion of lower symmetry was looked for, except any that an order of spins or orbitals brings, so the crystal may be unstable against one.", "The hull is built from a list of measured and predicted phases of these elements, in the same method. Most of those were relaxed by a learned potential and then loosely by DFT, which in a few left the potential's cell as it was.", "In our tests the cohesive energies of 22 transition metals missed by 0.4 eV per atom on average, and a compound carries its elements' errors in proportion.", "The states at the Fermi level are averaged over about 0.1 eV.", "A label such as Ti1 counts that element's sites, in the structure's order.", "The formation energy is relative to ω-Ti (lower in r²SCAN than its usual form), α-Ga and diamond Ge.", "Our list of phases has no other structure of this formula, so none was compared.", "r²SCAN can give a metal moments that are too large, or that the real one lacks, and can choose the wrong order."], "structure": {"cell": {"a": 14.525, "b": 4.006, "c": 6.839, "beta": 114.15}, "sites": [["Ti", "4i", 0.0885, 0, 0.4509], ["Ti", "4i", 0.1763, 0, 0.9166], ["Ti", "4i", 0.3401, 0, 0.7618], ["Ti", "4i", 0.4605, 0, 0.2404], ["Ga", "2a", 0, 0, 0], ["Ge", "4i", 0.2955, 0, 0.3334]], "relaxed_in": "r²SCAN", "before_relaxation": {"source": "a calculated one from the Alexandria database", "space_group": "C2/m", "cell": {"a": 14.148, "b": 4.07, "c": 6.794, "beta": 112.88}, "sites": [["Ti", "4i", 0.0939, 0, 0.4496], ["Ti", "4i", 0.1794, 0, 0.9137], ["Ti", "4i", 0.3476, 0, 0.7865], ["Ti", "4i", 0.4589, 0, 0.243], ["Ga", "2a", 0, 0, 0], ["Ge", "4i", 0.2893, 0, 0.3397]]}}, "values": {"formation_energy_eV_per_atom": -0.416, "energy_above_hull_meV_per_atom": 76, "cohesive_energy_eV_per_atom": 4.79, "band_gap_eV": 0.0, "states_at_fermi_level_per_eV_per_atom": 0.54, "unenhanced_sommerfeld_coefficient_mJ_per_K2_per_mol_of_atoms": 1.27, "density_g_per_cm3": 5.47, "volume_Å3_per_atom": 16.5, "magnetic_order": "antiferromagnetic", "kind_of_order_is_decided_in_this_method": true, "net_moment_μB_per_formula_unit": 0.0, "dimensions_of_bonding": 3, "is_polar": false, "nearest_neighbours_Å": {"Ti–Ge": 2.64, "Ti–Ti": 2.71, "Ti–Ga": 2.8}, "neighbours": {"Ti1": "3 Ge (2 at 2.64 and 1 at 3.41 Å), 9 Ti at 2.71 to 3.39 Å and 1 Ga at 2.81 Å", "Ti2": "3 Ge (1 at 2.66 and 2 at 2.77 Å), 8 Ti at 2.71 to 3.05 Å and 1 Ga at 2.84 Å [cuboctahedron]", "Ti3": "3 Ge (2 at 2.70 and 1 at 2.73 Å), 8 Ti at 2.90 to 3.39 Å and 2 Ga at 2.99 Å", "Ti4": "9 Ti at 2.71 to 3.25 Å, 1 Ge at 2.72 Å and 2 Ga at 2.80 Å", "Ga": "12 Ti at 2.80 to 2.99 Å [cuboctahedron]", "Ge": "10 Ti (9 at 2.64 to 2.77 and 1 at 3.41 Å)"}, "shortest_distances_of_other_pairs_Å": {"Ge–Ge": 3.66, "Ga–Ge": 3.95}, "lowest_mixture_of_other_formulas": [{"formula": "Ti2Ge", "space_group": "P-62m", "share_of_atoms": 0.545, "formation_energy_eV_per_atom": -0.67, "structure_is_from": "Alexandria"}, {"formula": "Ti3Ga", "space_group": "P6_3/mmc", "share_of_atoms": 0.364, "formation_energy_eV_per_atom": -0.346, "structure_is_from": "the Materials Project"}, {"formula": "Ti", "share_of_atoms": 0.091}], "energy_above_that_mixture_meV_per_atom": 76}, "run_times": {"relaxation_and_ground_state": ["The learned potential PET-MAD, first guess at the structure, which DFT may not use (11 atoms): 20 s on 4 vCPUs (AMD EPYC).", "r²SCAN single point (11 atoms, 60 k-points, spin-polarised): 4.5 min on 4 vCPUs (AMD EPYC).", "r²SCAN single point, 2 runs (11 atoms, 288 k-points, spin-polarised, light settings): 61 s to 4.7 min each on 16 vCPUs (AMD EPYC).", "r²SCAN relaxation, 3 runs (spin-polarised): from 31 s (11 atoms, 240 k-points, 6 steps) to 66 s (22 atoms, 5×5×5 k-mesh, 6 steps) on 16 vCPUs (AMD EPYC), summing to 2.4 min.", "r²SCAN single point (11 atoms, 288 k-points, light settings): 17 s on 4 vCPUs (AMD EPYC).", "r²SCAN single point, 45 runs (spin-polarised): from 12 s (11 atoms, 288 k-points, light settings) to 94 s (22 atoms, 288 k-points) on 16 vCPUs, summing to 23 min.", "r²SCAN relaxation (11 atoms, 243 k-points, spin-polarised, 8 steps): 6.7 min on 16 vCPUs (AMD EPYC).", "r²SCAN single point with band energies (22 atoms, 288 k-points, bands at 232 k-points, spin-polarised): 2.0 min on 16 vCPUs (AMD EPYC).", "Together these used 11 vCPU-hours."]}}